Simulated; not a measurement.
{"formula": "Cu2MnAl", "space_group": "Fm-3m", "property": "dilute substitutional solute", "of": {"solute": "Si"}, "method": {"name": "r²SCAN supercell, relaxed in a fixed cell and corrected for its strain", "program": "dft", "known_error": "In pure non-magnetic metals, plain r²SCAN missed 22 measured heats of solution by 0.13 eV on average and up to 0.5, 32 changes of volume by 0.6 Å³ and up to 3.8, with transition metals' the worst, and 18 bindings with a vacancy by 0.07 eV and up to 0.2, and all three heats at saturation were 0.3 to 0.7 eV too high; no compound was checked; no magnet was checked in this functional."}, "notes": ["One atom of Si took the place of one of Al or Cu or Mn in a ferromagnetic supercell of 64 atoms that repeats every 10.2 Å, and the atoms were relaxed in the fixed cell. Each of three unlike sites was calculated.", "The remaining notes are on the crystal's structure and ground state.", "r²SCAN can give a metal moments that are too large, or that the real one lacks, and can choose the wrong order."], "structure": {"cell": {"a": 5.907}, "sites": [["Cu", "8c", 0.25, 0.25, 0.25], ["Mn", "4a", 0, 0, 0], ["Al", "4b", 0.5, 0.5, 0.5]], "relaxed_in": "r²SCAN", "starting_structure": "a measured one from the Crystallography Open Database"}, "values": {"replaces": "Al", "heat_of_solution_from_its_element_eV": 0.03, "chemical_potential_of_the_replaced_atom_for_that_heat_from_its_element_eV": -0.54, "heat_of_solution_at_saturation_eV": 0.73, "change_of_volume_Å3_per_solute_atom": -2.0}, "ground_state": {"method": "r²SCAN", "program": "dft", "energy_above_hull_meV_per_atom": 0, "magnetic_order": "ferromagnetic"}, "notes_on_the_results": {"notes": ["Its heat of solution on Al is 0.03 eV, counted from Si (space group Fd-3m). That is for the growth of the host that favours the solute most, with a chemical potential, counted from the element at 0 K, of −0.54 eV for Al, in equilibrium with solid Cu₉Al₄ from the Materials Project and solid Mn₂Cu₃Al from the Materials Project. The heat would be 0.53 eV on Cu and 0.73 eV on Mn, in the growth that favours each. So those differences needn't be site preferences. The Si prefers the site of Al to that of Cu by 0.54 eV where the host is grown poorest in Al, and the site of Al to that of Cu by 0.42 eV where it is poorest in Cu or Mn. At saturation the heat on Al is 0.73 eV, with chemical potentials, counted from the elements at 0 K, of −0.70 eV for Si and −0.54 eV for Al, in equilibrium with solid Cu₉Al₄ from the Materials Project, solid Mn₂Cu₃Al from the Materials Project and solid Mn₅Si₃ from the Materials Project. The higher the heat at saturation, the less dissolves.", "With the Si on Al, relaxing moves the nearest atoms: 8 Cu by 0.07 Å inwards; 6 Mn by 0.03 Å outwards. The Si stays on the site, and as nearest neighbours has 8 Cu at 2.49 Å and 6 Mn at 2.99 Å. By the cell's stress and the host's bulk modulus, each atom of Si would shrink the crystal by 2.0 Å³, or 15% of a mean atom's volume. The Si has next to no moment. It changes the crystal's net moment by +0.19 μB.", "On Cu the Si would change the volume by +2.3 Å³, and has 4 Mn at 2.51 Å, 4 Al at 2.64 Å and 6 Cu at 2.97 Å. On Mn it would change the volume by −1.0 Å³, and has 8 Cu at 2.45 Å and 6 Al at 3.01 Å.", "No site between the atoms was calculated. Each cell was relaxed again after the Si had been pushed 0.3 Å off its place, so that no symmetry could hold it. That gained no more than 0.02 eV. A lower form may still have been missed. Zero-point motion and the entropy of vibrations are left out."]}, "run_times": {"this_property": ["Choice of a supercell: 3 s on 16 vCPUs (AMD EPYC).", "r²SCAN single point, 3 runs (4 atoms, 3,456 k-points, spin-polarised): 12 to 14 s each on 4 vCPUs (AMD EPYC), summing to 38 s.", "r²SCAN single point, 3 runs (64 atoms, 6×6×6 k-mesh, spin-polarised): 89 s to 2.8 min each on 16 vCPUs (AMD EPYC), summing to 6.1 min.", "r²SCAN relaxation in a fixed cell, 9 runs (64 atoms, 3×3×3 k-mesh, spin-polarised): from 27 s (5 steps) to 3.6 min (4 steps) on 16 vCPUs (AMD EPYC), summing to 14 min.", "Together these used 5.4 vCPU-hours.", "Its runs, timed or not, include those on the perfect crystal, but not any shared ones behind its elements' energies and its competing phases."]}}